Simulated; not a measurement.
{"formula": "NbAu2", "space_group": "P6/mmm", "property": "relaxed structure and ground state", "method": {"name": "OFR2", "program": "VASP 6.6.1", "in_general": "The crystal is relaxed with density functional theory in VASP, a plane-wave PAW code, using OFR2, a meta-GGA functional that takes the density's Laplacian in place of the orbitals' kinetic energy, with spin. DFT starts from a learned potential's guess (PET-MAD or PET-OMat) where that lies near the starting structure, and from the starting structure too where the guess goes far. A few collinear magnetic orders are tried wherever a moment survives, and the relaxation keeps the starting symmetry unless such an order lowers it. All this is at 0 K, for perfectly ordered crystals, without zero-point energy, spin–orbit coupling, a Hubbard U or long-range dispersion forces. VASP gives the energies, forces and stresses, and our own optimiser moves the atoms and the cell, with the stress corrected for the finite cutoff. In our tests 14 of 17 magnets with up to four atoms gave a result, for 4 to 38 core-hours each, and most larger ones hadn't after three hours on 16 CPUs. Its stress missed its energy's slope by enough to move the volumes of elemental H, Mn and Fe by 4 to 5%, and its forces on Zr were noisy by up to 0.08 eV/Å. Two elements that it doesn't take here converged in it to energies that seem too low by over 0.1 eV per atom, and a compound could do the same.", "caveats": ["In our tests this functional took one or more elements, which it isn't run on, to energies that seem too low by over 0.1 eV per atom. A compound could do the same."]}, "structure": {"cell": {"a": 4.636, "c": 2.733}, "sites": [["Nb", "1a", 0, 0, 0], ["Au", "2d", "1/3", "2/3", 0.5]], "relaxed_in": "OFR2", "starting_structure": "a measured one from the Crystallography Open Database", "before_relaxation": {"space_group": "P6/mmm", "cell": {"a": 4.61, "c": 2.72}, "sites": [["Nb", "1a", 0, 0, 0], ["Au", "2d", "1/3", "2/3", 0.5]]}}, "values": {"volume_Å3_per_atom": 16.95, "density_g_per_cm3": 15.89, "formation_energy_eV_per_atom": -0.186, "band_gap_eV": 0.0, "magnetic_order": "none"}, "measured": ["Measured at an unlisted temperature: a = 4.610 Å and c = 2.720 Å (Naturwissenschaften 47, 512, 1960; COD 1510446). The relaxed volume is 1.6% larger."], "notes_on_the_results": {"notes": ["Relaxed NbAu₂: space group P6/mmm, 3 atoms in the primitive cell, 16.95 Å³ per atom, 15.89 g/cm³", "Neighbours: Nb has 2 Nb at 2.73 Å and 12 Au at 3.01 Å. Au has 5 Au (3 at 2.68 and 2 at 2.73 Å) and 6 Nb at 3.01 Å.", "Formation energy: −0.186 eV per atom, from bcc Nb (space group Im-3m) and fcc Au (space group Fm-3m).", "Magnetism: no moments. No lower state came from starting with parallel spins.", "Band gap (OFR2): none, so it is a metal. The density of states at the Fermi level, averaged over about 0.1 eV, is 0.28 per eV per atom."]}, "run_times": {"this_calculation": ["VASP, OFR2 single point, 3 runs (3 atoms, light settings): from 2.1 min (588 k-points) to 3.9 min (588 k-points, spin-polarised) on 4 vCPUs, summing to 8.8 min.", "The learned potential PET-OMat, finite-difference Hessian to precondition DFT's relaxation, 2 runs (3 atoms): 8 to 9 s each on 4 vCPUs (AMD EPYC).", "VASP, OFR2 relaxation (3 atoms, 539 k-points, 4 steps): 4.5 min on 4 vCPUs (AMD EPYC).", "VASP, OFR2 relaxation (3 atoms, 2,736 k-points, 3 steps): 5.6 min on 16 vCPUs (AMD EPYC).", "VASP, OFR2 single point with band energies (3 atoms, 1,134 k-points, bands at 204 k-points): 3.7 min on 4 vCPUs (AMD EPYC).", "Together these used 2.7 vCPU-hours."]}}